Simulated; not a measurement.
{"formula": "SrAgGa2Sn", "space_group": "Imm2", "property": "Bader charges", "method": {"name": "r²SCAN, with Bader's analysis of the density", "program": "our DFT code", "known_error": "In our tests on over 100 crystals, our DFT code's and VASP's mean charges of an element differed by 0.01 e in the median, and by about 0.3 e at most, in perchlorates, where our DFT code's match a calculation with all the electrons."}, "notes": ["Sites are numbered by element in the order of the structure's list, and are given only where an element's atoms differ by 0.05 e or more.", "A Bader charge is not an oxidation state: in a salt it's usually smaller, and in an alloy it also counts how the atoms share the space.", "Our own script averages the atoms' charges, and gives any maximum of the density on a bond between two like atoms of a non-metal or metalloid to those atoms.", "Electrons between the atoms, as in an electride, count as an atom's unless the density has a maximum there.", "The values leave out spin–orbit coupling."], "values": {"mean_charges_e": {"Sr": 1.39, "Ag": -0.47, "Ga": -0.19, "Sn": -0.54}, "charges_of_unlike_sites_e": {"Ga1": -0.26, "Ga2": -0.12}, "mean_basin_volumes_Å3": {"Sr": 20.2, "Ag": 23.6, "Ga": 21.3, "Sn": 30.3}}, "structure": {"cell": {"a": 4.488, "b": 4.546, "c": 11.443}, "sites": [["Sr", "2a", 0, 0, 0], ["Ag", "2b", 0, 0.5, 0.2356], ["Ga", "2a", 0, 0, 0.615], ["Ga", "2b", 0, 0.5, 0.7321], ["Sn", "2a", 0, 0, 0.3788]], "relaxed_in": "r²SCAN", "starting_structure": "a calculated one from the Alexandria database"}, "ground_state": {"method": "r²SCAN", "program": "our DFT code", "energy_above_hull_meV_per_atom": 29, "magnetic_order": "none"}, "run_times": {"this_property": ["Our DFT code, r²SCAN single point with Bader charges (5 atoms, 864 k-points): 44 s on 4 vCPUs (AMD EPYC)."]}}